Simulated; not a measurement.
{"formula": "PdCuAu", "space_group": "Cmcm", "property": "optical response and colour of a metal", "method": {"name": "r²SCAN", "program": "dft", "known_error": "In our tests on 21 metals, its reflectance near 633 nm missed the measured one by 4 percentage points in the median, but by 19 to 28 in copper, TiN and AuAl₂, and in an earlier test by 38 in VN."}, "notes": ["The spectrum is that of independent particles, without local fields or spin–orbit coupling. The free electrons' damping isn't calculated, but taken as 0.1 eV. The transitions between bands are smeared by 0.1 eV, and their lifetimes, which would smooth peaks and dips, are left out.", "A reflectance is a flat surface's at normal incidence, and the colour is that of its mirror reflection in daylight. They and ε are means over polarisations. The film is free-standing and has that mean ε, and the sunlight is AM1.5G. The sphere is far smaller than the wavelength, and a value for a range is a mean over photon energy.", "r²SCAN puts the filled d bands of Cu and Au too high, so any transitions from them begin too low, in a true metal by some tenths of an eV.", "The lowest plasmon is taken as the first energy at which ε₁ rises through zero with an ε₂ under 2, or under 5 if that zero is sharp."], "values": {"unscreened_plasma_energy_of_free_electrons_eV": 6.54, "least_unscreened_plasma_energy_over_polarisations_eV": 6.16, "polarisation_of_plasmon_and_onset": "along a", "lowest_plasmon_eV": null, "interband_onset_eV": null, "reflectance_percent": {"450 nm": 57, "550 nm": 59, "633 nm": 62, "650 nm": 62}, "permittivity_at_633_nm": {"ε1": -7.7, "ε2": 17}, "interband_ε2": {"0.5 eV": 28, "0.75 eV": 18, "1 eV": 21, "1.25 eV": 23, "1.5 eV": 21, "2 eV": 16, "3 eV": 9.8, "5 eV": 5.1}, "plasmonic_quality_−ε1/ε2_at_633_nm": 0.45, "colour_CIELAB": {"L*": 81, "a*": 1, "b*": 2, "C*": 3}, "sunlight_absorbed_by_an_opaque_piece_percent": 34, "daylight_through_a_10_nm_film_percent": 27, "width_of_hyperbolic_range_eV": 0.0, "absorption_of_a_small_sphere_in_water_um2_per_um3": {"400 to 700 nm": 20, "700 to 1350 nm": 5.3}, "mean_interband_ε2_from_800_to_2500_nm": 21}, "structure": {"cell": {"a": 2.765, "b": 15.675, "c": 4.083}, "sites": [["Pd", "4c", 0, 0.1057, 0.25], ["Cu", "4c", 0, 0.4596, 0.25], ["Au", "4c", 0, 0.2964, 0.25]], "relaxed_in": "r²SCAN", "starting_structure": "a calculated one from the Alexandria database"}, "ground_state": {"method": "r²SCAN", "program": "dft", "energy_above_hull_meV_per_atom": 59, "magnetic_order": "none"}, "notes_on_the_results": {"notes": ["The free electrons' plasma energy is 6.54 eV (6.9 along a, 6.2 along b and 6.5 along c). The plasmon is given for light polarised along a, where the crystal conducts best. That polarisation's ε₁ first rises through zero at 6.25 eV, but with an ε₂ of 3.9 that is too damped to count as a plasmon. With such a loss a zero counts only if its width is under a fifth of its energy, and this one's width is more than that energy. That polarisation has no plasmon up to 24 eV.", "Up to 8 eV, the mean ε₂ of the transitions between bands has a local peak of 23 at 1.2 eV. For light polarised along a, the ε₂ of the transitions between bands is already over 1 at 0.3 eV, the lowest energy that is looked at, so no onset is given.", "The absorption of a small sphere of it in water has no strong, clear peak between 0.5 and 5 eV, but rises to 83 μm² per μm³ by 5 eV. The sphere's plasmon needs ε₁ near −3.5 and a small ε₂.", "The remaining notes are on the crystal's structure and ground state.", "The crystal's relaxation began in space group P2_1/m with 6 atoms in the primitive cell, and ended within 0.03 Å of the higher symmetry of space group Cmcm."]}, "run_times": {"this_property": ["r²SCAN single point with independent-particle optics (6 atoms, 720 k-points, 360-point k-mesh for the optics, 97 bands, k·p interpolation between the k-points): 4.8 min on 4 vCPUs (Intel Xeon)."]}}